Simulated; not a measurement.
{"formula": "Sr2Mg12Pd7", "space_group": "P-6", "property": "electric field gradients and quadrupole couplings", "method": {"name": "r²SCAN", "program": "our DFT code", "known_error": "In our tests on 74 crystals, 83 quadrupole couplings of various elements lay typically 10% from the measured ones, and within 25% four times in five, though small ones can be far off."}, "notes": ["The gradients are for atoms at rest. Vzz is the tensor's principal value of largest size. A coupling is the size of eQVzz/h, for the isotope's tabulated quadrupole moment Q (Stone, IAEA, INDC(NDS)-0833, 2021). A site's number counts its element's sites in the structure's order."], "caution": "Some of these results are doubtful; see the notes after them.", "structure": {"cell": {"a": 10.858, "c": 4.209}, "sites": [["Sr", "1a", 0, 0, 0], ["Sr", "1d", "1/3", "2/3", 0.5], ["Mg", "3j", 0.1021, 0.3863, 0], ["Mg", "3j", 0.3908, 0.2099, 0], ["Mg", "3k", 0.0516, 0.7612, 0.5], ["Mg", "3k", 0.5451, 0.1187, 0.5], ["Pd", "1e", "2/3", "1/3", 0], ["Pd", "3j", 0.0652, 0.6133, 0], ["Pd", "3k", 0.2575, 0.0434, 0.5]], "relaxed_in": "r²SCAN", "starting_structure": "a calculated one from the Alexandria database"}, "values": {"sites": {"Sr1": {"Vzz_1e21_V_per_m2": -1.44, "asymmetry": 0.0, "isotope": "87Sr", "quadrupole_coupling_size_MHz": 10.6, "highest_NQR_line_MHz": 1.77}, "Sr2": {"Vzz_1e21_V_per_m2": -3.08, "asymmetry": 0.0, "isotope": "87Sr", "quadrupole_coupling_size_MHz": 22.7, "highest_NQR_line_MHz": 3.78}, "Mg1": {"Vzz_1e21_V_per_m2": 0.44, "asymmetry": 0.99, "isotope": "25Mg", "quadrupole_coupling_size_MHz": 2.11, "highest_NQR_line_MHz": 0.559}, "Mg2": {"Vzz_1e21_V_per_m2": -0.76, "asymmetry": 0.27, "Vzz_axis": "at right angles to c", "isotope": "25Mg", "quadrupole_coupling_size_MHz": 3.68, "highest_NQR_line_MHz": 1.09}, "Mg3": {"Vzz_1e21_V_per_m2": -0.26, "asymmetry": 0.07, "Vzz_axis": "at right angles to c (towards a neighbouring Pd)", "isotope": "25Mg", "quadrupole_coupling_size_MHz": 1.24, "highest_NQR_line_MHz": 0.372}, "Mg4": {"Vzz_1e21_V_per_m2": 0.51, "asymmetry": 0.47, "Vzz_axis": "at right angles to c (towards a neighbouring Pd)", "isotope": "25Mg", "quadrupole_coupling_size_MHz": 2.48, "highest_NQR_line_MHz": 0.714}, "Pd1": {"Vzz_1e21_V_per_m2": null}, "Pd2": {"Vzz_1e21_V_per_m2": 2.29, "asymmetry": 0.92, "isotope": "105Pd", "quadrupole_coupling_size_MHz": 36.6, "highest_NQR_line_MHz": 9.8}, "Pd3": {"Vzz_1e21_V_per_m2": -1.93, "asymmetry": 0.83, "isotope": "105Pd", "quadrupole_coupling_size_MHz": 30.8, "highest_NQR_line_MHz": 8.39}}}, "ground_state": {"method": "r²SCAN", "program": "our DFT code", "energy_above_hull_meV_per_atom": 21, "magnetic_order": "none"}, "notes_on_the_results": {"notes": ["In 10²¹ V/m², Vzz comes out as −1.47 (asymmetry 0.00) at Pd1. That isn't given as a value, since it changes much with the k-points.", "At Mg1, a coarser mesh of k-points changes the gradient by 6%.", "At Mg3, a coarser mesh of k-points changes the gradient by 13%.", "At Mg4, a coarser mesh of k-points changes the gradient by 12%.", "The gradient at Pd2 and Pd3 is what is left of large parts that cancel. In our repeats of gradients over 0.3 × 10²¹ V/m² that passed our other checks, our DFT code's and VASP's sizes differed by over a quarter at 3 of 36 sites of Pd and 12 of 55 of Pt.", "At Sr1, Sr2, Pd2 and Pd3, a coarser mesh of k-points may change the gradient by up to a quarter, or by 0.04 × 10²¹ V/m² where it is small.", "Where the asymmetry is near 1, Vzz's sign and axis say little."]}, "run_times": {"this_property": ["Our DFT code, r²SCAN single point with electric field gradients, 2 runs (21 atoms): 39 s (300 k-points) and 46 s (540 k-points) on 16 vCPUs (Intel Xeon)."]}}